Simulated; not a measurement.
{"formula": "SrLa2O4", "space_group": "Fd-3m", "property": "effective masses", "method": {"name": "r²SCAN without spin–orbit coupling or phonons, as the bare bands' conductivity masses, averaged over each edge's carriers at 300 K", "program": "The DFT code and BoltzTraP2 26.3.1"}, "notes": ["The distance to the next band is the least at one k-point, among the states within 0.1 eV of the edge.", "The remaining notes are on the crystal's structure and ground state.", "The gap in r²SCAN is typically 20 to 30% too narrow, by our tests."], "caution": "Some of these results are doubtful; see the notes after them.", "structure": {"origin_choice": 2, "cell": {"a": 10.322}, "sites": [["Sr", "8a", 0.125, 0.125, 0.125], ["La", "16d", 0.5, 0.5, 0.5], ["O", "32e", 0.264, 0.264, 0.264]], "relaxed_in": "r²SCAN", "starting_structure": "a calculated one from the Materials Project"}, "values": {"electron_mass_mₑ": 0.53, "electron_density_of_states_mass_mₑ": 0.52, "effective_density_of_conduction_states_at_300_K_per_cm3": 9.3e+18, "conduction_bottom_at": "Γ", "distance_to_the_next_conduction_band_eV": 0.1, "hole_mass_mₑ": 4.4, "hole_density_of_states_mass_mₑ": 9.4, "effective_density_of_valence_states_at_300_K_per_cm3": 7.2e+20, "valence_top_at": "Γ", "distance_to_the_next_valence_band_eV": 0.0}, "ground_state": {"method": "r²SCAN", "program": "dft", "energy_above_hull_meV_per_atom": 72, "magnetic_order": "none"}, "notes_on_the_results": {"notes": ["Three bands meet at the valence top.", "The remaining notes are on the crystal's structure and ground state.", "Another structure of this formula, one from the Materials Project in space group Pnma, lies 30 meV per atom below the crystal."], "on_the_method": {"known_error": "We have no test on bands as narrow as its holes', whose masses depend strongly on the functional, and whose real carriers often hop as small polarons, while in our tests the electrons' masses of 12 semiconductors were 8% off HSE06's."}}, "run_times": {"this_property": ["r²SCAN single point with band energies, 2 runs (14 atoms, 4×4×4 k-mesh): 5 s (bands at 10 k-points) and 12 s (bands at 16 k-points) on 4 vCPUs (Intel Xeon).", "r²SCAN single point with band energies, 4 runs (14 atoms, 4×4×4 k-mesh): from 5 s (bands at 88 k-points) to 23 s (bands at 320 k-points) on 16 vCPUs, summing to 61 s.", "BoltzTraP2, band interpolation and Boltzmann transport (14 atoms, 12 bands, 214 irreducible k-points): 10 s on 4 vCPUs (Intel Xeon).", "Together these used 18 vCPU-minutes."]}}